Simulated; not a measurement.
{"formula": "BiAsSe3", "space_group": "P2_1/m", "property": "infrared spectrum", "method": {"name": "r²SCAN+rVV10, from the harmonic vibrations at Γ and the Born charges, with the response to a field in r²SCAN", "program": "dft", "known_error": "In our tests of r²SCAN on 200 measured infrared and Raman lines of 41 crystals, half of the frequencies were within 1.6% and nine in ten within 7%, soft ones worst, but no intensity was compared with a measurement."}, "notes": ["By symmetry, the optical modes are 10Ag + 5Bg, seen in Raman spectra alone; and 4Au + 8Bu, seen in infrared spectra alone.", "Only a few kinds of bond are examined in naming a mode's motion, so it may also stretch others.", "The lines are at their harmonic, transverse frequencies, and a negative one is imaginary. Stability away from Γ wasn't calculated. Intensities are areas, averaged over directions and for a mole of the formula as it's written. A relative one has the largest as 100, and is null where symmetry forbids the line. Brackets give the direction of the field that is absorbed. Only the main shares of the kinetic energy are given.", "The values leave out spin–orbit coupling.", "The remaining notes are on the crystal's structure and ground state.", "Without spin–orbit coupling, the gap in r²SCAN+rVV10 of a compound of Pb, Bi or Po can be far wider than the real one, as it is in PbTe and Bi₂Te₃.", "With spin–orbit coupling a gap in r²SCAN+rVV10 is usually too narrow, so it needn't be nearer the real one than the gap without."], "caution": "Some of these results are doubtful; see the notes after them.", "values": {"infrared_active_lines": 12, "strongest_line_cm-1": null, "as_calculated_for_the_unstable_structure": {"strongest_line_cm-1": 134, "its_intensity_km_per_mol": 770, "total_intensity_km_per_mol": 2207, "highest_polar_longitudinal_frequency_cm-1": 266, "lines": [{"frequency_cm-1": -46, "symmetry": "Au (∥ b)", "relative_intensity": 1, "raman_active": false, "kinetic_energy": "Se 89%"}, {"frequency_cm-1": 37, "symmetry": "Bg", "relative_intensity": null, "raman_active": true, "kinetic_energy": "Se 62%, Bi 25%"}, {"frequency_cm-1": 40, "symmetry": "Bu (⊥ b)", "relative_intensity": 4, "raman_active": false, "kinetic_energy": "Se 41%, Bi 31%, As 29%"}, {"frequency_cm-1": 46, "symmetry": "Ag", "relative_intensity": null, "raman_active": true, "kinetic_energy": "Bi 80%, Se 20%"}, {"frequency_cm-1": 54, "symmetry": "Bg", "relative_intensity": null, "raman_active": true, "kinetic_energy": "Bi 70%, As 15%"}, {"frequency_cm-1": 58, "symmetry": "Au (∥ b)", "relative_intensity": 18, "raman_active": false, "kinetic_energy": "Bi 51%, Se 36%"}, {"frequency_cm-1": 66, "symmetry": "Ag", "relative_intensity": null, "raman_active": true, "kinetic_energy": "Se 50%, As 45%"}, {"frequency_cm-1": 78, "symmetry": "Bu (⊥ b)", "relative_intensity": 12, "raman_active": false, "kinetic_energy": "Se 53%, As 28%, Bi 19%"}, {"frequency_cm-1": 80, "symmetry": "Ag", "relative_intensity": null, "raman_active": true, "kinetic_energy": "Bi 64%, Se 34%"}, {"frequency_cm-1": 83, "symmetry": "Bg", "relative_intensity": null, "raman_active": true, "kinetic_energy": "Se 98%"}, {"frequency_cm-1": 103, "symmetry": "Ag", "relative_intensity": null, "raman_active": true, "kinetic_energy": "Se 72%, As 28%"}, {"frequency_cm-1": 105, "symmetry": "Bg", "relative_intensity": null, "raman_active": true, "kinetic_energy": "As 71%, Se 26%"}, {"frequency_cm-1": 107, "symmetry": "Au (∥ b)", "relative_intensity": 77, "raman_active": false, "kinetic_energy": "Se 51%, As 46%", "motion": "stretches As–Se"}, {"frequency_cm-1": 110, "symmetry": "Bu (⊥ b)", "relative_intensity": 31, "raman_active": false, "kinetic_energy": "Se 72%, Bi 26%"}, {"frequency_cm-1": 123, "symmetry": "Ag", "relative_intensity": null, "raman_active": true, "kinetic_energy": "Se 86%"}, {"frequency_cm-1": 124, "symmetry": "Bg", "relative_intensity": null, "raman_active": true, "kinetic_energy": "Se 99%"}, {"frequency_cm-1": 128, "symmetry": "Au (∥ b)", "relative_intensity": 3, "raman_active": false, "kinetic_energy": "Se 79%, As 20%"}, {"frequency_cm-1": 134, "symmetry": "Bu (⊥ b)", "relative_intensity": 100, "raman_active": false, "kinetic_energy": "Se 83%", "motion": "stretches As–Se"}, {"frequency_cm-1": 135, "symmetry": "Ag", "relative_intensity": null, "raman_active": true, "kinetic_energy": "Se 95%"}, {"frequency_cm-1": 143, "symmetry": "Bu (⊥ b)", "relative_intensity": 10, "raman_active": false, "kinetic_energy": "Se 94%"}, {"frequency_cm-1": 146, "symmetry": "Ag", "relative_intensity": null, "raman_active": true, "kinetic_energy": "Se 74%, Bi 20%"}, {"frequency_cm-1": 152, "symmetry": "Bu (⊥ b)", "relative_intensity": 20, "raman_active": false, "kinetic_energy": "Se 72%, As 20%"}, {"frequency_cm-1": 158, "symmetry": "Ag", "relative_intensity": null, "raman_active": true, "kinetic_energy": "Se 75%"}, {"frequency_cm-1": 182, "symmetry": "Bu (⊥ b)", "relative_intensity": 3, "raman_active": false, "kinetic_energy": "Se 47%, As 28%, Bi 25%"}, {"frequency_cm-1": 209, "symmetry": "Ag", "relative_intensity": null, "raman_active": true, "kinetic_energy": "As 55%, Se 41%", "motion": "stretches As–Se"}, {"frequency_cm-1": 247, "symmetry": "Ag", "relative_intensity": null, "raman_active": true, "kinetic_energy": "Se 53%, As 47%", "motion": "stretches As–Se"}, {"frequency_cm-1": 263, "symmetry": "Bu (⊥ b)", "relative_intensity": 7, "raman_active": false, "kinetic_energy": "As 52%, Se 47%", "motion": "stretches As–Se"}]}}, "structure": {"cell": {"a": 7.271, "b": 4.131, "c": 10.79, "beta": 108.06}, "sites": [["Bi", "2e", 0.2299, 0.25, 0.4986], ["As", "2e", 0.6315, 0.25, 0.14], ["Se", "2e", 0.0034, 0.25, 0.666], ["Se", "2e", 0.3005, 0.25, 0.0021], ["Se", "2e", 0.5091, 0.25, 0.3353]], "relaxed_in": "r²SCAN+rVV10", "starting_structure": "a calculated one from the Alexandria database"}, "ground_state": {"method": "r²SCAN+rVV10", "program": "dft", "energy_above_hull_meV_per_atom": 133, "magnetic_order": "none"}, "notes_on_the_results": {"notes": ["No line or strength counts as a value, since the structure is unstable.", "The Born charges, as means over directions and each element's atoms, are 4.77 for Bi, 3.47 for As and −2.74 for Se. A line's dipole needn't follow from the mean Born charges, since their principal values run from 3.07 to 6.06 for Bi, from 0.21 to 6.44 for As and from −5.64 to 0.34 for Se.", "An imaginary frequency means that in r²SCAN+rVV10 the crystal would distort along that vibration. Moving the atoms along the vibration at 46i cm⁻¹ would lower the space group to P2_1."]}, "run_times": {"this_property": ["r²SCAN+rVV10 finite-difference Γ-point phonons with their ground state (10 atoms, 80 k-points): 2.2 min on 16 vCPUs (Intel Xeon).", "r²SCAN DFPT permittivity and Born charges with their ground state (10 atoms, 80 k-points, further k-points of its own for the field's response): 1.7 min on 16 vCPUs (Intel Xeon).", "Together these used 63 vCPU-minutes."]}}